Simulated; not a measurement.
{"formula": "RuP4", "space_group": "P-1", "property": "point defect", "of": {"defect": "N on P's site", "site": ["P", "2i", 0.273, 0.4272, 0.4508]}, "method": {"name": "r²SCAN supercell at one k-point, searched from several starting structures in PBEsol, corrected for its size, and set against HSE06's band edges", "program": "VASP 6.6.1, with our DFT code for the band edges and the permittivity, and pydefect 0.10.1 for the correction"}, "notes": ["This method has missed carriers that trap themselves on low-spin Co in its oxides, so it may miss one on Ru here, and a level near a band edge may in truth be deeper.", "N₂ is taken as no richer than at 1000 K and 1 bar, and all else is at 0 K.", "The remaining notes are on the crystal's structure and ground state.", "The gap in r²SCAN is typically 20 to 30% too narrow, by our tests."], "caution": "Some of these results are doubtful; see the notes after them.", "structure": {"cell": {"a": 4.732, "b": 7.17, "c": 7.548, "alpha": 111.1, "beta": 90.37, "gamma": 100.52}, "sites": [["Ru", "1a", 0, 0, 0], ["Ru", "2i", 0.0587, 0.6265, 0.3291], ["P", "2i", 0.1787, 0.1616, 0.7849], ["P", "2i", 0.2059, 0.7042, 0.8759], ["P", "2i", 0.273, 0.4272, 0.4508], ["P", "2i", 0.3409, 0.914, 0.5625], ["P", "2i", 0.3912, 0.1691, 0.2316], ["P", "2i", 0.4016, 0.6317, 0.0993]], "relaxed_in": "r²SCAN", "starting_structure": "a measured one from the Crystallography Open Database"}, "values": {"host_band_gap_eV": 1.93, "stable_charges": [2, 1, 0, -1], "further_charges_may_be_stable": true, "transition_levels": [{"charges": "+2/+1", "above_valence_band_eV": null, "below_conduction_band_eV": null}, {"charges": "+1/0", "above_valence_band_eV": null, "below_conduction_band_eV": null}, {"charges": "0/-1", "above_valence_band_eV": 1.6, "below_conduction_band_eV": 0.33}], "formation_energy_with_fermi_level_at_valence_band_top_eV": {"+2": 1.51, "+1": null, "0": 1.87, "-1": 3.46, "-2": 5.77}, "formation_energy_with_fermi_level_in_mid_gap_eV": 1.87, "growth_for_these_energies": {"favours_the_defect": "most", "chemical_potentials_from_elements_at_0_K_eV": {"N": -1.03, "P": -0.23}, "in_equilibrium_with": ["N₂ gas at 1000 K and 1 bar", "solid RuP₃ from the Materials Project"]}, "unpaired_electrons": {"+2": 0, "+1": 1, "0": 0, "-1": 1}, "capture_of_a_carrier": {"charge_before": -1, "captures": "hole", "zero_phonon_line_eV": 1.6, "relaxation_energy_eV": 0.16, "mean_phonon_energy_meV": 36, "huang_rhys_factor": 4.5, "classical_barrier_to_nonradiative_capture_eV": 3.11, "emission_peak_if_radiative_eV": 1.43, "emission_width_at_300_K_eV": 0.23}}, "ground_state": {"method": "r²SCAN", "program": "our DFT code", "energy_above_hull_meV_per_atom": 0, "magnetic_order": "none"}, "notes_on_the_results": {"notes": ["Charges from +2 to −2 were calculated, in a supercell of 75 atoms whose images lie 10.2 Å apart. There, at one mean-value k-point, away from Γ, VASP relaxed 19 defect structures with PBEsol, and then, with r²SCAN, the best at each charge that the defect held. A relaxation stops, often at its first step in the second functional, once it is predicted to gain under 4 meV more in the first or 8 meV in the second, and that gain is counted. One that runs out of steps may have up to 50 meV left. The size correction (after Kumagai and Oba) uses a static permittivity of 17.8 to 19.6 by axis. Of three sites it is on the one that is lowest at a charge of 0, by 0.35 and 0.42 eV in PBEsol. Its other charges were started only there, and on another site its levels may differ. Of the six sites that P has, only three were calculated.", "Aligned by the mean electrostatic potential, HSE06's valence-band top lies 0.39 eV below r²SCAN's, and its conduction-band bottom 0.21 eV above r²SCAN's, whose gap is 1.32 eV with the supercell's settings. Unless it is said below, a deep level stays put while those edges move, so its depth changes by that edge's shift.", "It isn't clear whether one of its orbitals shifts with a band edge from r²SCAN to HSE06, which leaves its level (+2/+1) unsettled.", "At a charge of 0, it has 2 P at 1.71 to 1.78 Å and 1 Ru at 2.38 Å, where P had 2 P at 2.16 to 2.20 Å and 2 Ru at 2.32 to 2.38 Å (of which 1 Ru is now 2.69 Å away), and lies 0.3 Å off the site. At a charge of −1, with one unpaired electron and 55% of the atoms' spin on one Ru, it has 2 P at 1.69 to 1.74 Å and 1 Ru at 2.36 Å, where P had 2 P at 2.16 to 2.20 Å and 2 Ru at 2.32 to 2.38 Å (of which 1 Ru is now 2.93 Å away), and lies 0.5 Å off the site. At a charge of +1, with one unpaired electron and 50% of the atoms' spin on two Ru, it has 2 P at 1.72 to 1.78 Å and 1 Ru at 2.34 Å, where P had 2 P at 2.16 to 2.20 Å and 2 Ru at 2.32 to 2.38 Å (of which 1 Ru is now 2.64 Å away), and lies 0.4 Å off the site. At a charge of +2, it has 2 P at 1.76 to 1.83 Å and 2 Ru at 2.21 to 2.35 Å, where P had 2 P at 2.16 to 2.20 Å and 2 Ru at 2.32 to 2.38 Å, and lies 0.3 Å off the site.", "At a charge of −1 the defect can capture a hole from the valence-band top, which frees 1.60 eV. The atoms then move, by 1.4 amu^½ Å in mass-weighted distance, and give 0.16 eV to phonons, so the emission peaks at 1.43 eV. By the forces that set off that motion, the phonons' mean energy is 36 meV, and so the Huang–Rhys factor is 4.5. That makes the band 0.18 eV wide at half its height in the cold, and 0.23 eV at 300 K. The two states' parabolas cross 3.1 eV up, which is the classical barrier to capture without light. Any error in HSE06's gap passes into these energies. Stiff modes rule the phonons' mean energy, so the Huang–Rhys factor is a lower bound. In our tests in GaN, this method's emission peaks were 0.15 to 0.9 eV too low.", "These numbers aren't settled, and are only for information. With the Fermi level at the valence-band top, the formation energy came out at 1.64 eV at a charge of +1. Counted from the valence-band top, the runs put the level (+2/+1) at 0.13 eV and the level (+1/0) at 0.23 eV.", "At a charge of −2, where it isn't stable, the last carriers may be the band's own, which only so small a cell holds near the defect. An electron that might trap itself beside it wasn't sought. Only the nearest neighbours are listed, so longer bonds may be left out."], "on_the_method": {"known_error": "This sort of defect wasn't checked systematically, but donors' levels deeper than 0.1 eV were 0.4 eV from measured ones on average, and anion vacancies' 0.6 eV; formation energies were 0.5 eV off for Schottky and Frenkel pairs, nearly all in halides, and a like calculation of neutral oxygen vacancies was 0.8 eV off."}}, "run_times": {"this_property": ["Our DFT code, r²SCAN single point (15 atoms, 45 k-points): 9 s on 4 vCPUs (AMD EPYC).", "Our DFT code, HSE06 single point with band energies (15 atoms, 72 k-points, bands at 8 k-points): 4.9 min on 16 vCPUs (AMD EPYC).", "Our DFT code, r²SCAN single point with band energies (15 atoms, 96 k-points, bands at 4 k-points): 10 s on 16 vCPUs (Intel Xeon).", "Our DFT code, r²SCAN DFPT Γ-point phonons, permittivity and Born charges with their ground state (15 atoms, 72 k-points, 240-point k-mesh for the density and further k-points of its own for the field's response): 2.2 min on 16 vCPUs (AMD EPYC).", "pydefect, finite-size charge corrections, 19 runs: 2 to 3 s each on 4 vCPUs (AMD EPYC), summing to 40 s.", "Its runs, timed or not, include those on the perfect crystal, and any on an element, but not those behind its hull of competing phases."]}}